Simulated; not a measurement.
{"series": "Scattering at the faces of Ru (hcp), with one adsorbed Ta in the cell", "what_changes": "the face", "about": "These values are gathered from the members' own records, and the series may have further members that aren't given here. A pair of members is compared in the methods that have both. The methods disagree on it if two put it in opposite orders, each by more than any stated margin, and it's otherwise too close to tell if one is within that margin. Signs are counted likewise. A percentage is null where the mean size is within the margin. Agreement between methods doesn't show that they're right.", "quantities": [{"quantity": "the defect's cross-section, in Å²", "methods_and_checks": ["Plane-wave PAW DFT in the DFT code gave the probabilities with which the face reflects each Bloch state at the Fermi level of a half-infinite crystal into each other one. Boltzmann's equation then gave what that costs a current along the face, with the crystal's own band velocities and one mean free path for all states. Nothing is fitted. Structures were relaxed in r²SCAN (with rVV10 under a sheet), in cells about 1 nm wide, but for steps and ordered layers. A learned potential first relaxed any defects and roughness, and annealed or melted any cover that was laid at random, which may have ordered. All methods share those structures. Faces and their endings were chosen by their geometry, and not by their energies. drift_lost is 0 for a face that keeps every electron's velocity along it, and 1 for a diffuse one, and it passes 1 where electrons are turned back. One minus it is the specularity that gives a thick film the same resistivity under Fuchs' boundary condition on this crystal's own Fermi surface. That isn't the one that the free-electron formula would fit, nor the share that keeps its wavevector. The added resistivity times the thickness is for one such face on a film that is much thicker than the mean free path, and doesn't depend on that path. Both are means over the current's directions in the face, unless one is named. A point defect's cross-section is the rise in drift_lost over the flat bare face's, times the area for each defect. The atoms are frozen. Left out are roughness on scales beyond the cell, any conduction by surface states or by a covering layer itself, collisions while an electron lingers at the face, and a thin film's own quantised bands. This method missed its lab check. The main method differed from 14 measured rises in resistivity of thin single-crystal films, of 6 elemental metals, by a factor of 1.8 on average (all too low), with a guessed roughness or cover and the other face diffuse. In the one magnet it was over fourfold too low. It differed from 12 measured effects of covering or roughening a face by a factor of 2.0 on average, and on differences between one metal's covers did hardly better than predicting none. Nearly all of those measurements are from one laboratory. No compound has a firm check. Earlier calculations of scattering at faces missed too. For adsorbates in eight small cells, a cutoff of 570 eV, a thicker slab and a denser self-consistent mesh each moved drift_lost by at most 1.5%, four times the summed k-points by at most 3% (but one bare face's by 7%), and a deeper and finer relaxation by at most 6%. Cells 1.5 times as wide moved it by at most 3% for four rough faces and by +13% for an oxidised one, and raised four lone adsorbates' cross-sections by 0 to 23%. A smearing of 0.2 eV can itself change a face's reflections. Quantum wave packets, in tight-binding models fitted to DFT, were run on wide unrelaxed films 4 to 10 nm thick, with a lifetime of 15 fs. Their rise over the bulk's resistivity was the following multiple of this model's for the same finite film: 1.07 to 1.4 for rough Cu(111) and Cu(100), 1.4 to 1.6 for rough Rh(111), 1.6 to 2.4 for rough Mo(100), 0.8 to 0.9 for flat Cu(111), 1.2 to 1.3 for flat Rh(111), and 1.6 to 1.9 for flat Mo(100). On flat Cu(100) they gave a rise of 2 to 4%, where this model gives under 0.5%."], "members": [{"member": "Ru(0001)", "note": "It has one in each 101 Å².", "r²SCAN": 46.4, "PBEsol": 46.3, "LAK": 46.7}, {"member": "Ru(10-10), ending in Ru that lies 0.78 Å above the next layer", "note": "It has one in each 92 Å².", "r²SCAN": 24.7, "PBEsol": 24.8, "LAK": 25.0}, {"member": "Ru(11-20)", "note": "It has one in each 80 Å².", "r²SCAN": 11.2, "PBEsol": 11.2, "LAK": 10.8}], "agreement": {"margin": 1.5, "all methods": {"on_each_member's_sign": {"agree": 3, "disagree": 0}, "on_each_pair's_order": {"agree": 3, "disagree": 0}}, "PBEsol against r²SCAN": {"on_each_member's_sign": {"agree": 3, "disagree": 0}, "on_each_pair's_order": {"agree": 3, "disagree": 0}, "mean_difference": 0.0, "mean_absolute_difference_as_percent_of_the_mean_size": 0.2, "mean_absolute_difference_in_changes_between_members_as_percent_of_their_mean_size": 0.6}, "LAK against r²SCAN": {"on_each_member's_sign": {"agree": 3, "disagree": 0}, "on_each_pair's_order": {"agree": 3, "disagree": 0}, "mean_difference": 0.0667, "mean_absolute_difference_as_percent_of_the_mean_size": 1.2, "mean_absolute_difference_in_changes_between_members_as_percent_of_their_mean_size": 2.0}}}, {"quantity": "the rise in resistivity times thickness for one defect on each nm², in µΩ cm nm", "methods_and_checks": ["Plane-wave PAW DFT in the DFT code gave the probabilities with which the face reflects each Bloch state at the Fermi level of a half-infinite crystal into each other one. Boltzmann's equation then gave what that costs a current along the face, with the crystal's own band velocities and one mean free path for all states. Nothing is fitted. Structures were relaxed in r²SCAN (with rVV10 under a sheet), in cells about 1 nm wide, but for steps and ordered layers. A learned potential first relaxed any defects and roughness, and annealed or melted any cover that was laid at random, which may have ordered. All methods share those structures. Faces and their endings were chosen by their geometry, and not by their energies. drift_lost is 0 for a face that keeps every electron's velocity along it, and 1 for a diffuse one, and it passes 1 where electrons are turned back. One minus it is the specularity that gives a thick film the same resistivity under Fuchs' boundary condition on this crystal's own Fermi surface. That isn't the one that the free-electron formula would fit, nor the share that keeps its wavevector. The added resistivity times the thickness is for one such face on a film that is much thicker than the mean free path, and doesn't depend on that path. Both are means over the current's directions in the face, unless one is named. A point defect's cross-section is the rise in drift_lost over the flat bare face's, times the area for each defect. The atoms are frozen. Left out are roughness on scales beyond the cell, any conduction by surface states or by a covering layer itself, collisions while an electron lingers at the face, and a thin film's own quantised bands. This method missed its lab check. The main method differed from 14 measured rises in resistivity of thin single-crystal films, of 6 elemental metals, by a factor of 1.8 on average (all too low), with a guessed roughness or cover and the other face diffuse. In the one magnet it was over fourfold too low. It differed from 12 measured effects of covering or roughening a face by a factor of 2.0 on average, and on differences between one metal's covers did hardly better than predicting none. Nearly all of those measurements are from one laboratory. No compound has a firm check. Earlier calculations of scattering at faces missed too. For adsorbates in eight small cells, a cutoff of 570 eV, a thicker slab and a denser self-consistent mesh each moved drift_lost by at most 1.5%, four times the summed k-points by at most 3% (but one bare face's by 7%), and a deeper and finer relaxation by at most 6%. Cells 1.5 times as wide moved it by at most 3% for four rough faces and by +13% for an oxidised one, and raised four lone adsorbates' cross-sections by 0 to 23%. A smearing of 0.2 eV can itself change a face's reflections. Quantum wave packets, in tight-binding models fitted to DFT, were run on wide unrelaxed films 4 to 10 nm thick, with a lifetime of 15 fs. Their rise over the bulk's resistivity was the following multiple of this model's for the same finite film: 1.07 to 1.4 for rough Cu(111) and Cu(100), 1.4 to 1.6 for rough Rh(111), 1.6 to 2.4 for rough Mo(100), 0.8 to 0.9 for flat Cu(111), 1.2 to 1.3 for flat Rh(111), and 1.6 to 1.9 for flat Mo(100). On flat Cu(100) they gave a rise of 2 to 4%, where this model gives under 0.5%."], "members": [{"member": "Ru(0001)", "note": "It has one in each 101 Å².", "r²SCAN": 3.32, "PBEsol": 3.33, "LAK": 3.35}, {"member": "Ru(10-10), ending in Ru that lies 0.78 Å above the next layer", "note": "It has one in each 92 Å².", "r²SCAN": 1.67, "PBEsol": 1.68, "LAK": 1.69}, {"member": "Ru(11-20)", "note": "It has one in each 80 Å².", "r²SCAN": 0.87, "PBEsol": 0.87, "LAK": 0.83}], "agreement": {"margin": 0.2, "all methods": {"on_each_member's_sign": {"agree": 3, "disagree": 0}, "on_each_pair's_order": {"agree": 3, "disagree": 0}}, "PBEsol against r²SCAN": {"on_each_member's_sign": {"agree": 3, "disagree": 0}, "on_each_pair's_order": {"agree": 3, "disagree": 0}, "mean_difference": 0.00667, "mean_absolute_difference_as_percent_of_the_mean_size": 0.3, "mean_absolute_difference_in_changes_between_members_as_percent_of_their_mean_size": 0.4}, "LAK against r²SCAN": {"on_each_member's_sign": {"agree": 3, "disagree": 0}, "on_each_pair's_order": {"agree": 3, "disagree": 0}, "mean_difference": 0.00333, "mean_absolute_difference_as_percent_of_the_mean_size": 1.5, "mean_absolute_difference_in_changes_between_members_as_percent_of_their_mean_size": 2.9}}}]}